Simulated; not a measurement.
{"series": "On fluorinated bixbyite Y₂O₃(111), with 3.1 F per nm², HL hands one L to one Y atom, and leaves with one of the surface's halogen atoms", "what_changes": "the ligand L", "about": "These values are gathered from the members' own records, and the series may have further members that aren't given here. A pair of members is compared in the methods that have both. The methods disagree on it if two put it in opposite orders, each by more than any stated margin, and it's otherwise too close to tell if one is within that margin. Signs are counted likewise. A percentage is null where the mean size is within the margin. Agreement between methods doesn't show that they're right.", "quantities": [{"quantity": "the largest rise on the whole way from the reactants to the products, any desorption included, in eV", "methods_and_checks": ["A model of a step in thermal atomic layer etching. Materials and reagents are varied systematically, so this pair needn't be a known or workable etch. A star marks what is bound to the surface. Each gas is the one written molecule, though some would condense or form dimers, as those of Al and Ga do strongly. Plane-wave PAW DFT on slabs in the DFT code, with no zero-point terms. A learned potential proposed the structures, r²SCAN+rVV10 converged them, and any other method is a single point on those. This sort missed our check against the temperatures at which chlorosilanes begin to exchange Cl for F on fluoride powders, which tests only an order. Over 14 cases, the path's highest point over the free reagent in r²SCAN+rVV10 put 16 of 22 like pairs (73%) in the measured order, where the mark was 75% and chance gives 50%. No other reagent or sort of surface was tested. Si(CH₃)₄, which doesn't react, lay above SiCl₄ on 5 of the 5 fluorides that have both values, where the mark was 5 of 6. No single step's measured barrier was found. RPBE has no dispersion term, so can put a state that dispersion binds, as it does a large adsorbed molecule, far too high. The methods' agreement is therefore also counted without it. A search with twice the effort and another seed led DFT to a highest saddle or a product over 0.1 eV lower in 8 of 28 repeated cases (by up to 1.19 eV), and to another sort of outcome in 3. On bare oxides alone, it found a lower one in 4 of 7. "], "members": [{"member": "Cl", "note": "F* + HCl → Cl* + HF. H goes to a bridging F that isn't bonded to that Y atom. Once the gas had left, the ligand moved to another atom. No saddle was found on its path, and the barrier is unknown."}, {"member": "acac", "note": "F* + Hacac → acac* + HF. acac is acetylacetonate. H goes to a bridging F that isn't bonded to that Y atom. Once the gas had left, the ligand moved to another atom. The path was followed only to where the leaving halogen is still bonded to the surface, so a saddle may follow, and the rise may be larger. No saddle was found on its path. Its own record lists a doubt. It counts from the gas bound at another site. ", "r²SCAN+rVV10": 1.63, "HSE06-D3(BJ)": 1.56, "rev-vdW-DF2": 1.54, "RPBE": 1.17, "ωB97M-V": 1.59}, {"member": "hfac", "note": "F* + Hhfac → hfac* + HF. hfac is hexafluoroacetylacetonate. H goes to a bridging F that isn't bonded to that Y atom. Once the gas had left, the ligand moved to another atom. The path was followed only to where the leaving halogen is still bonded to the surface, so a saddle may follow, and the rise may be larger. In r²SCAN+rVV10 it is the leaving molecule's desorption (with any later settling of the surface), after the exchange, from the most strongly bound state that a separate search found, into which no path was calculated. Along the path alone it's 0.59 eV. No saddle was found on its path. Its own record lists a doubt. Its path starts with one bond already parted, for which no saddle was located. ", "r²SCAN+rVV10": 0.92, "HSE06-D3(BJ)": 0.87, "rev-vdW-DF2": 0.81, "RPBE": 0.45, "ωB97M-V": 0.79}], "agreement": {"margin": 0.03, "all methods but RPBE": {"on_each_member's_sign": {"agree": 2, "disagree": 0}, "on_each_pair's_order": {"agree": 1, "disagree": 0}}, "all methods": {"on_each_member's_sign": {"agree": 2, "disagree": 0}, "on_each_pair's_order": {"agree": 1, "disagree": 0}}, "HSE06-D3(BJ) against r²SCAN+rVV10": {"on_each_member's_sign": {"agree": 2, "disagree": 0}, "on_each_pair's_order": {"agree": 1, "disagree": 0}, "mean_difference": -0.06, "mean_absolute_difference_as_percent_of_the_mean_size": 4.7, "mean_absolute_difference_in_changes_between_members_as_percent_of_their_mean_size": 2.8}, "rev-vdW-DF2 against r²SCAN+rVV10": {"on_each_member's_sign": {"agree": 2, "disagree": 0}, "on_each_pair's_order": {"agree": 1, "disagree": 0}, "mean_difference": -0.1, "mean_absolute_difference_as_percent_of_the_mean_size": 7.8, "mean_absolute_difference_in_changes_between_members_as_percent_of_their_mean_size": 2.8}, "ωB97M-V against r²SCAN+rVV10": {"on_each_member's_sign": {"agree": 2, "disagree": 0}, "on_each_pair's_order": {"agree": 1, "disagree": 0}, "mean_difference": -0.085, "mean_absolute_difference_as_percent_of_the_mean_size": 6.7, "mean_absolute_difference_in_changes_between_members_as_percent_of_their_mean_size": 12.7}, "RPBE against r²SCAN+rVV10": {"on_each_member's_sign": {"agree": 2, "disagree": 0}, "on_each_pair's_order": {"agree": 1, "disagree": 0}, "mean_difference": -0.465, "mean_absolute_difference_as_percent_of_the_mean_size": 36.5, "mean_absolute_difference_in_changes_between_members_as_percent_of_their_mean_size": 1.4}}}, {"quantity": "the reaction energy, in eV", "methods_and_checks": ["A model of a step in thermal atomic layer etching. Materials and reagents are varied systematically, so this pair needn't be a known or workable etch. A star marks what is bound to the surface. Each gas is the one written molecule, though some would condense or form dimers, as those of Al and Ga do strongly. Plane-wave PAW DFT on slabs in the DFT code, with no zero-point terms. A learned potential proposed the structures, r²SCAN+rVV10 converged them, and any other method is a single point on those. This sort missed our check against the temperatures at which chlorosilanes begin to exchange Cl for F on fluoride powders, which tests only an order. Over 14 cases, the path's highest point over the free reagent in r²SCAN+rVV10 put 16 of 22 like pairs (73%) in the measured order, where the mark was 75% and chance gives 50%. No other reagent or sort of surface was tested. Si(CH₃)₄, which doesn't react, lay above SiCl₄ on 5 of the 5 fluorides that have both values, where the mark was 5 of 6. No single step's measured barrier was found. RPBE has no dispersion term, so can put a state that dispersion binds, as it does a large adsorbed molecule, far too high. The methods' agreement is therefore also counted without it. A search with twice the effort and another seed led DFT to a highest saddle or a product over 0.1 eV lower in 8 of 28 repeated cases (by up to 1.19 eV), and to another sort of outcome in 3. On bare oxides alone, it found a lower one in 4 of 7. "], "members": [{"member": "Cl", "note": "F* + HCl → Cl* + HF. Once the gas had left, the ligand moved to another atom. A first search with the ligand held on the reacting atom put it 0.4 eV higher in r²SCAN+rVV10. Its own record lists a doubt.", "r²SCAN+rVV10": -0.4, "HSE06-D3(BJ)": -0.58, "rev-vdW-DF2": -0.33, "RPBE": -0.19, "ωB97M-V": -0.44}, {"member": "acac", "note": "F* + Hacac → acac* + HF. acac is acetylacetonate. Once the gas had left, the ligand moved to another atom. A first search with the ligand held on the reacting atom put it 0.3 eV higher in r²SCAN+rVV10. Its own record lists a doubt.", "r²SCAN+rVV10": 0.01, "HSE06-D3(BJ)": -0.19, "rev-vdW-DF2": 0.11, "RPBE": 0.71, "ωB97M-V": -0.09}, {"member": "hfac", "note": "F* + Hhfac → hfac* + HF. hfac is hexafluoroacetylacetonate. Once the gas had left, the ligand moved to another atom. A first search with the ligand held on the reacting atom put it 0.6 eV higher in r²SCAN+rVV10. Its own record lists a doubt.", "r²SCAN+rVV10": -0.51, "HSE06-D3(BJ)": -0.6, "rev-vdW-DF2": -0.33, "RPBE": 0.39, "ωB97M-V": -0.57}], "agreement": {"margin": 0.03, "all methods but RPBE": {"on_each_member's_sign": {"agree": 2, "disagree": 1}, "on_each_pair's_order": {"agree": 2, "disagree": 0, "too_close_to_tell": 1}}, "all methods": {"on_each_member's_sign": {"agree": 1, "disagree": 2}, "on_each_pair's_order": {"agree": 2, "disagree": 1}}, "HSE06-D3(BJ) against r²SCAN+rVV10": {"on_each_member's_sign": {"agree": 2, "disagree": 0, "too_close_to_tell": 1}, "on_each_pair's_order": {"agree": 2, "disagree": 0, "too_close_to_tell": 1}, "mean_difference": -0.157, "mean_absolute_difference_as_percent_of_the_mean_size": 51.1, "mean_absolute_difference_in_changes_between_members_as_percent_of_their_mean_size": 21.2}, "rev-vdW-DF2 against r²SCAN+rVV10": {"on_each_member's_sign": {"agree": 2, "disagree": 0, "too_close_to_tell": 1}, "on_each_pair's_order": {"agree": 2, "disagree": 0, "too_close_to_tell": 1}, "mean_difference": 0.117, "mean_absolute_difference_as_percent_of_the_mean_size": 38.0, "mean_absolute_difference_in_changes_between_members_as_percent_of_their_mean_size": 21.2}, "ωB97M-V against r²SCAN+rVV10": {"on_each_member's_sign": {"agree": 2, "disagree": 0, "too_close_to_tell": 1}, "on_each_pair's_order": {"agree": 3, "disagree": 0}, "mean_difference": -0.0667, "mean_absolute_difference_as_percent_of_the_mean_size": 21.7, "mean_absolute_difference_in_changes_between_members_as_percent_of_their_mean_size": 11.5}, "RPBE against r²SCAN+rVV10": {"on_each_member's_sign": {"agree": 1, "disagree": 1, "too_close_to_tell": 1}, "on_each_pair's_order": {"agree": 2, "disagree": 1}, "mean_difference": 0.603, "mean_absolute_difference_as_percent_of_the_mean_size": 196.7, "mean_absolute_difference_in_changes_between_members_as_percent_of_their_mean_size": 132.7}}}]}